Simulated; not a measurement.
{"material": "amorphous Al₀.₉Zr₀.₁O₁.₃₃N₀.₁₅ on SiGe", "family": "amorphous insulators on silicon, germanium and other cubic channels", "design": {"channel": "SiGe", "host": "Al", "guest": "Zr", "share": 0.1, "nitrogen": 0.1}, "what": "one periodic stack of amorphous Al₀.₉Zr₀.₁O₁.₃₃N₀.₁₅ and SiGe(001), with two interfaces", "formula": "Al52Zr6Ge44N10O91Si44", "method": "A stack is periodic, with two abrupt interfaces on SiGe(001), and has no native oxide, interlayer, hydrogen or fixed charge. The insulator has just enough extra anions to take the electrons of the faces' cut bonds. The channel is an unstrained, ordered cell of eight atoms, and not a random alloy. The insulator was melted and quenched between the faces by the learned potential PET-MAD, with every mass set to 25 u, under restraints that keep the channel whole, its back bonds free of anions, the anions apart and the film unpolarised. Then r²SCAN relaxed it for up to about eight steps at one k-point, with the channel's inner planes held, and lined up the two sides by the potentials at their atoms. The insulator's edges are medians over 6 cells of the glass alone, which PET-MAD quenched and r²SCAN relaxed. They are from PBE0 with 1/ε∞ of exact exchange, in one snapshot of PET-MAD's zero-point and 300 K vibrations. The channel's edges are HSE06's at r²SCAN's lattice, with the valence edge raised as spin–orbit coupling raises r²SCAN's. The code is our DFT code, but for the channel's lattice and spin–orbit shift and the glass's ε∞, which are VASP's.", "check_against_measurements": {"summary": "This method failed its check, against internal photoemission from one group on 12 channels and photoemission from seven groups on silicon. Between channels, a change in the insulator's conduction edge over the channel's valence edge was 0.68 eV off (root mean square), where 0.5 was allowed and predicting no change gives 0.70. A change of insulator was 0.69 eV off for electrons, against 0.64, and 0.87 for holes, against 0.92. Without silica, both were about twice as far off as predicting no change. Against internal photoemission, the conduction edges of insulators other than silica lay 0.5 eV too low on silicon, on average, and 0.5 eV too high on germanium. Barriers for holes were 0.7 eV too high on average, and Al₂O₃'s and HfO₂'s on silicon 0.9 to 2.3 eV too high. Nine of the alloy channels weren't compared, SiGe among them. The channel's gap, which the barrier for electrons subtracts, is unchecked, as are the density, the permittivity and the bonds.", "properties": {}}, "caveats": ["The potential feels no long-range field, and it sets where the ions near the interface end up, and so the interface's dipole. Melting eight pairs again in r²SCAN moved their mean barriers by up to 0.7 eV, and the standard errors leave that out.", "A stack has a gap if r²SCAN gives it over 0.3 eV at its one k-point. The others are averaged in, and the mean is unsound if they are the majority.", "By our own rule, a cell is partly crystallised if its cations' strongest Bragg peak is over half a perfect crystal's. Glassy ones have 0.15 to 0.4 of it, and some lie between.", "The hybrid's gaps of these glasses can miss those of real films by about 2 eV either way. Silica's is 9.9 eV against a measured 8.9 (Afanas'ev and Stesmans, 2000)."], "this_stack": {"electron_barrier_ev": 2.649, "hole_barrier_ev": 3.004, "r2scan_gap_at_one_k_point_ev": 1.081}, "mean_of_all_stacks": {"electron_barrier_ev": 2.178, "hole_barrier_ev": 3.475, "percent_with_a_gap": 100.0}, "partly_crystallised": false, "strongest_bragg_peak_of_the_cations": 0.277, "mean_atom_of_the_channel_faces": {"bonds_to_insulator_anions": 2.0, "bonds_to_insulator_cations": 0.188, "bonds_along_the_face": 0.0, "share_with_under_four_bonds": 0.0}, "largest_force_left_ev_angstrom": 0.045, "quench_ps": 13.8, "structure_from_learned_potential": {"lattice_angstrom": [[11.106, 0.0, 0.0], [0.0, 11.106, 0.0], [0.0, 0.0, 32.093]], "sites_fractional": [["Si", 0.0392, 0.9919, 0.4355], ["Ge", 0.2222, 0.2237, 0.4283], ["Si", 0.9927, 0.4757, 0.4331], ["Ge", 0.2744, 0.7562, 0.4325], ["Si", 0.4776, 0.9714, 0.4289], ["Ge", 0.7852, 0.2687, 0.4296], ["Si", 0.5174, 0.522, 0.4348], ["Ge", 0.7169, 0.741, 0.4373], ["Si", 0.1154, 0.3701, 0.3865], ["Ge", 0.382, 0.1242, 0.3894], ["Si", 0.1296, 0.8642, 0.3879], ["Ge", 0.388, 0.6201, 0.3875], ["Si", 0.6247, 0.3791, 0.3929], ["Ge", 0.8905, 0.1079, 0.3922], ["Si", 0.6148, 0.8687, 0.3868], ["Ge", 0.8779, 0.6259, 0.3958], ["Si", 0.9988, 0.242, 0.3453], ["Ge", 0.2491, 0.9999, 0.346], ["Si", 0.9991, 0.7455, 0.3477], ["Ge", 0.2471, 0.4991, 0.347], ["Si", 0.5064, 0.2528, 0.3478], ["Ge", 0.7469, 0.9994, 0.3479], ["Si", 0.5008, 0.7473, 0.3434], ["Ge", 0.7486, 0.5043, 0.3484], ["Si", 0.1223, 0.125, 0.3028], ["Ge", 0.3778, 0.375, 0.3028], ["Si", 0.1223, 0.625, 0.3028], ["Ge", 0.3778, 0.875, 0.3028], ["Si", 0.6223, 0.125, 0.3028], ["Ge", 0.8778, 0.375, 0.3028], ["Si", 0.6223, 0.625, 0.3028], ["Ge", 0.8778, 0.875, 0.3028], ["Si", 0.0027, 0.0, 0.2595], ["Ge", 0.2472, 0.25, 0.2595], ["Si", 0.0027, 0.5, 0.2595], ["Ge", 0.2472, 0.75, 0.2595], ["Si", 0.5027, 0.0, 0.2595], ["Ge", 0.7472, 0.25, 0.2595], ["Si", 0.5027, 0.5, 0.2595], ["Ge", 0.7472, 0.75, 0.2595], ["Si", 0.1223, 0.375, 0.2163], ["Ge", 0.3778, 0.125, 0.2163], ["Si", 0.1223, 0.875, 0.2163], ["Ge", 0.3778, 0.625, 0.2163], ["Si", 0.6223, 0.375, 0.2163], ["Ge", 0.8778, 0.125, 0.2163], ["Si", 0.6223, 0.875, 0.2163], ["Ge", 0.8778, 0.625, 0.2163], ["Si", 0.0027, 0.25, 0.173], ["Ge", 0.2472, 0.0, 0.173], ["Si", 0.0027, 0.75, 0.173], ["Ge", 0.2472, 0.5, 0.173], ["Si", 0.5027, 0.25, 0.173], ["Ge", 0.7472, 0.0, 0.173], ["Si", 0.5027, 0.75, 0.173], ["Ge", 0.7472, 0.5, 0.173], ["Si", 0.1223, 0.125, 0.1298], ["Ge", 0.3778, 0.375, 0.1298], ["Si", 0.1223, 0.625, 0.1298], ["Ge", 0.3778, 0.875, 0.1298], ["Si", 0.6223, 0.125, 0.1298], ["Ge", 0.8778, 0.375, 0.1298], ["Si", 0.6223, 0.625, 0.1298], ["Ge", 0.8778, 0.875, 0.1298], ["Si", 0.9996, 0.0018, 0.0848], ["Ge", 0.2522, 0.2485, 0.0881], ["Si", 0.9989, 0.5064, 0.0867], ["Ge", 0.2474, 0.7528, 0.0866], ["Si", 0.5051, 0.9944, 0.087], ["Ge", 0.7474, 0.2518, 0.0844], ["Si", 0.5061, 0.4959, 0.0875], ["Ge", 0.7491, 0.7526, 0.0838], ["Si", 0.13, 0.3827, 0.049], ["Ge", 0.385, 0.1242, 0.0465], ["Si", 0.1224, 0.8774, 0.0422], ["Ge", 0.3844, 0.6249, 0.048], ["Si", 0.6219, 0.3788, 0.0405], ["Ge", 0.8799, 0.1315, 0.0394], ["Si", 0.6131, 0.8712, 0.0396], ["Ge", 0.8912, 0.6375, 0.0391], ["Si", 0.023, 0.2639, 0.0051], ["Ge", 0.2391, 0.0236, 0.0018], ["Si", 0.0409, 0.7385, 0.9936], ["Ge", 0.2388, 0.5231, 0.0039], ["Si", 0.5098, 0.2332, 0.0014], ["Ge", 0.7186, 0.0234, 0.9985], ["Si", 0.5001, 0.7293, 0.9978], ["Ge", 0.7228, 0.5442, 0.0013], ["O", 0.5831, 0.9231, 0.6737], ["O", 0.9758, 0.2693, 0.788], ["O", 0.0391, 0.2897, 0.5178], ["Al", 0.614, 0.1493, 0.4948], ["N", 0.9621, 0.0542, 0.6355], ["O", 0.3883, 0.774, 0.9674], ["O", 0.2539, 0.7092, 0.4857], ["Al", 0.1657, 0.2015, 0.5271], ["O", 0.609, 0.1585, 0.896], ["Al", 0.6766, 0.2931, 0.8928], ["O", 0.4705, 0.8269, 0.5283], ["O", 0.2184, 0.9282, 0.6353], ["O", 0.2137, 0.7912, 0.7861], ["Zr", 0.1742, 0.3334, 0.671], ["Al", 0.6645, 0.641, 0.8288], ["Al", 0.9006, 0.9287, 0.9314], ["O", 0.8253, 0.2979, 0.9146], ["O", 0.1299, 0.168, 0.9884], ["Al", 0.5564, 0.9063, 0.8166], ["O", 0.2285, 0.4686, 0.6302], ["O", 0.0605, 0.5329, 0.8036], ["Al", 0.9296, 0.4326, 0.6891], ["O", 0.3153, 0.577, 0.8294], ["Al", 0.8992, 0.9093, 0.6875], ["Al", 0.9539, 0.057, 0.5796], ["Zr", 0.3805, 0.4965, 0.5908], ["O", 0.6117, 0.1382, 0.9851], ["Al", 0.077, 0.3912, 0.7759], ["Al", 0.4342, 0.6611, 0.8541], ["O", 0.0181, 0.4192, 0.6442], ["O", 0.2949, 0.1829, 0.5571], ["O", 0.9756, 0.3634, 0.9728], ["O", 0.0664, 0.7131, 0.8478], ["O", 0.8515, 0.1663, 0.5607], ["Al", 0.4802, 0.3706, 0.6662], ["O", 0.6865, 0.0473, 0.6202], ["O", 0.4604, 0.3669, 0.7957], ["Al", 0.6207, 0.3831, 0.7957], ["Al", 0.5034, 0.6724, 0.6585], ["Al", 0.6993, 0.1478, 0.5773], ["O", 0.511, 0.93, 0.916], ["O", 0.1019, 0.6934, 0.6322], ["Al", 0.6816, 0.2946, 0.7091], ["Al", 0.5542, 0.5645, 0.7376], ["O", 0.7486, 0.9713, 0.9439], ["O", 0.7989, 0.0935, 0.79], ["Zr", 0.3468, 0.9116, 0.903], ["O", 0.2585, 0.2602, 0.4807], ["Al", 0.0774, 0.9234, 0.5293], ["Al", 0.3671, 0.41, 0.7498], ["O", 0.8354, 0.3005, 0.687], ["Zr", 0.381, 0.9233, 0.6645], ["N", 0.2461, 0.0068, 0.9454], ["Al", 0.9393, 0.1934, 0.8994], ["O", 0.574, 0.5986, 0.8758], ["Al", 0.3262, 0.7716, 0.5314], ["O", 0.679, 0.9525, 0.8519], ["O", 0.6413, 0.2896, 0.5726], ["N", 0.0589, 0.9313, 0.7079], ["Al", 0.6288, 0.5506, 0.9249], ["O", 0.9719, 0.0685, 0.9352], ["O", 0.8158, 0.4162, 0.5316], ["Al", 0.8227, 0.2451, 0.8082], ["Al", 0.035, 0.8679, 0.8483], ["N", 0.607, 0.6848, 0.7034], ["Zr", 0.9952, 0.0716, 0.7568], ["O", 0.7656, 0.5702, 0.5839], ["Al", 0.7775, 0.6924, 0.6868], ["O", 0.8129, 0.8168, 0.6477], ["Al", 0.8296, 0.8153, 0.5269], ["Al", 0.6816, 0.8806, 0.6254], ["Al", 0.4145, 0.3819, 0.9268], ["O", 0.0833, 0.0731, 0.5462], ["O", 0.5931, 0.7423, 0.6198], ["O", 0.8457, 0.5587, 0.6923], ["O", 0.6975, 0.8232, 0.5605], ["O", 0.0643, 0.4143, 0.7215], ["O", 0.1254, 0.1052, 0.4471], ["O", 0.0915, 0.2286, 0.8991], ["O", 0.724, 0.8425, 0.4836], ["N", 0.1537, 0.647, 0.9748], ["O", 0.9642, 0.944, 0.8058], ["Al", 0.1279, 0.118, 0.9342], ["O", 0.2002, 0.8537, 0.553], ["Al", 0.9103, 0.1602, 0.6766], ["O", 0.6295, 0.542, 0.7873], ["O", 0.9706, 0.4991, 0.889], ["O", 0.894, 0.376, 0.4498], ["O", 0.6371, 0.0533, 0.538], ["O", 0.4199, 0.4676, 0.466], ["O", 0.3355, 0.7228, 0.8927], ["Al", 0.8317, 0.9975, 0.8358], ["O", 0.4405, 0.0836, 0.6371], ["O", 0.0588, 0.1786, 0.7008], ["O", 0.3533, 0.3692, 0.8787], ["Al", 0.3877, 0.3416, 0.4981], ["N", 0.6105, 0.9339, 0.7656], ["O", 0.3295, 0.9138, 0.7205], ["O", 0.3686, 0.7517, 0.646], ["N", 0.0458, 0.5371, 0.5623], ["O", 0.4009, 0.3227, 0.6194], ["O", 0.4837, 0.5221, 0.6457], ["O", 0.1786, 0.9294, 0.8614], ["O", 0.5553, 0.5387, 0.5604], ["Zr", 0.1761, 0.5479, 0.5216], ["O", 0.3701, 0.884, 0.4448], ["Al", 0.257, 0.9359, 0.8139], ["O", 0.399, 0.5612, 0.7439], ["O", 0.867, 0.1459, 0.8553], ["Al", 0.9033, 0.4304, 0.9299], ["Al", 0.6362, 0.8393, 0.7224], ["Al", 0.8912, 0.5536, 0.5473], ["Al", 0.5868, 0.1088, 0.6612], ["Al", 0.6834, 0.4349, 0.5636], ["O", 0.4143, 0.2795, 0.9675], ["O", 0.1795, 0.0195, 0.7761], ["Al", 0.8846, 0.2769, 0.5198], ["O", 0.9648, 0.8125, 0.9593], ["O", 0.8144, 0.6448, 0.8376], ["O", 0.0231, 0.9145, 0.4776], ["O", 0.7074, 0.3361, 0.8399], ["O", 0.3078, 0.4224, 0.5373], ["Al", 0.6371, 0.0108, 0.9025], ["O", 0.5773, 0.4007, 0.9198], ["Al", 0.1756, 0.6505, 0.8118], ["O", 0.6191, 0.143, 0.7155], ["O", 0.0812, 0.531, 0.467], ["O", 0.7771, 0.519, 0.9464], ["O", 0.7633, 0.2078, 0.4822], ["Al", 0.1126, 0.0382, 0.6601], ["O", 0.7268, 0.307, 0.7644], ["O", 0.4029, 0.9421, 0.8358], ["O", 0.8017, 0.8128, 0.7223], ["O", 0.2085, 0.1709, 0.6424], ["O", 0.5148, 0.2609, 0.4921], ["Al", 0.7093, 0.0526, 0.7473], ["O", 0.9308, 0.9099, 0.5537], ["O", 0.5697, 0.4139, 0.7165], ["Al", 0.3386, 0.1822, 0.6082], ["O", 0.8749, 0.6749, 0.5145], ["Al", 0.3339, 0.4102, 0.8288], ["O", 0.6042, 0.2712, 0.6577], ["Al", 0.0899, 0.5445, 0.6169], ["Al", 0.9583, 0.5904, 0.8466], ["Al", 0.5992, 0.9061, 0.5171], ["O", 0.5382, 0.7461, 0.8229], ["Al", 0.2935, 0.6645, 0.9425], ["O", 0.3418, 0.3424, 0.701], ["Al", 0.6427, 0.6703, 0.5748], ["N", 0.2924, 0.6494, 0.5692], ["O", 0.9058, 0.9019, 0.8782], ["Al", 0.1856, 0.8911, 0.7402], ["N", 0.8478, 0.0511, 0.714], ["O", 0.556, 0.0146, 0.4695], ["Al", 0.2182, 0.7709, 0.6092], ["N", 0.5988, 0.6335, 0.974], ["O", 0.3349, 0.5106, 0.952], ["O", 0.2376, 0.3775, 0.7847], ["O", 0.6113, 0.6229, 0.4536]]}, "structure_after_r2scan": {"lattice_angstrom": [[11.106, 0.0, 0.0], [0.0, 11.106, 0.0], [0.0, 0.0, 32.093]], "sites_fractional": [["Si", 0.0365, 0.9917, 0.4336], ["Ge", 0.2195, 0.2229, 0.4277], ["Si", 0.9888, 0.4743, 0.432], ["Ge", 0.2722, 0.7578, 0.4314], ["Si", 0.4752, 0.9707, 0.4278], ["Ge", 0.7812, 0.2683, 0.4285], ["Si", 0.5155, 0.5202, 0.4333], ["Ge", 0.7126, 0.7388, 0.4363], ["Si", 0.1135, 0.3685, 0.3862], ["Ge", 0.3811, 0.1265, 0.3895], ["Si", 0.1281, 0.8631, 0.3872], ["Ge", 0.3842, 0.6202, 0.3874], ["Si", 0.6236, 0.3774, 0.3923], ["Ge", 0.8864, 0.1079, 0.3923], ["Si", 0.6125, 0.8669, 0.3863], ["Ge", 0.8768, 0.6283, 0.3962], ["Si", 0.9973, 0.2404, 0.345], ["Ge", 0.2491, 0.9994, 0.3458], ["Si", 0.9978, 0.7453, 0.347], ["Ge", 0.2457, 0.4973, 0.3464], ["Si", 0.5053, 0.2526, 0.347], ["Ge", 0.7455, 0.9974, 0.3472], ["Si", 0.4982, 0.7456, 0.343], ["Ge", 0.7487, 0.5043, 0.3483], ["Si", 0.1223, 0.125, 0.3028], ["Ge", 0.3778, 0.375, 0.3028], ["Si", 0.1223, 0.625, 0.3028], ["Ge", 0.3778, 0.875, 0.3028], ["Si", 0.6223, 0.125, 0.3028], ["Ge", 0.8778, 0.375, 0.3028], ["Si", 0.6223, 0.625, 0.3028], ["Ge", 0.8778, 0.875, 0.3028], ["Si", 0.0027, 0.0, 0.2595], ["Ge", 0.2472, 0.25, 0.2595], ["Si", 0.0027, 0.5, 0.2595], ["Ge", 0.2472, 0.75, 0.2595], ["Si", 0.5027, 0.0, 0.2595], ["Ge", 0.7472, 0.25, 0.2595], ["Si", 0.5027, 0.5, 0.2595], ["Ge", 0.7472, 0.75, 0.2595], ["Si", 0.1223, 0.375, 0.2163], ["Ge", 0.3778, 0.125, 0.2163], ["Si", 0.1223, 0.875, 0.2163], ["Ge", 0.3778, 0.625, 0.2163], ["Si", 0.6223, 0.375, 0.2163], ["Ge", 0.8778, 0.125, 0.2163], ["Si", 0.6223, 0.875, 0.2163], ["Ge", 0.8778, 0.625, 0.2163], ["Si", 0.0027, 0.25, 0.173], ["Ge", 0.2472, 0.0, 0.173], ["Si", 0.0027, 0.75, 0.173], ["Ge", 0.2472, 0.5, 0.173], ["Si", 0.5027, 0.25, 0.173], ["Ge", 0.7472, 0.0, 0.173], ["Si", 0.5027, 0.75, 0.173], ["Ge", 0.7472, 0.5, 0.173], ["Si", 0.1223, 0.125, 0.1298], ["Ge", 0.3778, 0.375, 0.1298], ["Si", 0.1223, 0.625, 0.1298], ["Ge", 0.3778, 0.875, 0.1298], ["Si", 0.6223, 0.125, 0.1298], ["Ge", 0.8778, 0.375, 0.1298], ["Si", 0.6223, 0.625, 0.1298], ["Ge", 0.8778, 0.875, 0.1298], ["Si", 0.9973, 0.004, 0.0848], ["Ge", 0.2496, 0.251, 0.0883], ["Si", 0.9971, 0.5079, 0.0869], ["Ge", 0.2449, 0.7551, 0.0871], ["Si", 0.5014, 0.9973, 0.087], ["Ge", 0.7456, 0.2528, 0.0845], ["Si", 0.5036, 0.4973, 0.0878], ["Ge", 0.7478, 0.7544, 0.0839], ["Si", 0.1271, 0.3844, 0.0488], ["Ge", 0.381, 0.1275, 0.046], ["Si", 0.1213, 0.8808, 0.0422], ["Ge", 0.3812, 0.6265, 0.0484], ["Si", 0.6195, 0.3804, 0.0407], ["Ge", 0.8776, 0.1331, 0.0386], ["Si", 0.6104, 0.873, 0.0398], ["Ge", 0.8897, 0.6388, 0.0389], ["Si", 0.0206, 0.2656, 0.0047], ["Ge", 0.2352, 0.0272, 0.0009], ["Si", 0.0376, 0.7434, 0.9942], ["Ge", 0.2346, 0.5266, 0.0041], ["Si", 0.5076, 0.2359, 0.0016], ["Ge", 0.7145, 0.0253, 0.9989], ["Si", 0.4982, 0.7305, 0.9988], ["Ge", 0.7211, 0.5442, 0.0019], ["O", 0.573, 0.9191, 0.6742], ["O", 0.9642, 0.2729, 0.7889], ["O", 0.0302, 0.2836, 0.5153], ["Al", 0.6085, 0.1468, 0.4943], ["N", 0.9565, 0.0609, 0.6331], ["O", 0.3886, 0.774, 0.9681], ["O", 0.2501, 0.7081, 0.4842], ["Al", 0.1583, 0.199, 0.526], ["O", 0.6019, 0.1601, 0.8968], ["Al", 0.6696, 0.2945, 0.8931], ["O", 0.4629, 0.8274, 0.528], ["O", 0.2072, 0.9222, 0.6339], ["O", 0.2033, 0.7915, 0.7859], ["Zr", 0.1614, 0.3289, 0.6719], ["Al", 0.6534, 0.6408, 0.8298], ["Al", 0.8939, 0.9301, 0.9313], ["O", 0.819, 0.2989, 0.9143], ["O", 0.1266, 0.1702, 0.9872], ["Al", 0.5475, 0.9072, 0.8167], ["O", 0.2181, 0.4626, 0.63], ["O", 0.0507, 0.5357, 0.8033], ["Al", 0.9176, 0.4267, 0.6895], ["O", 0.3056, 0.5782, 0.8307], ["Al", 0.8874, 0.8974, 0.6913], ["Al", 0.9485, 0.0553, 0.5777], ["Zr", 0.3713, 0.4914, 0.5908], ["O", 0.6093, 0.1406, 0.9852], ["Al", 0.066, 0.3925, 0.7766], ["Al", 0.4245, 0.6628, 0.8553], ["O", 0.0066, 0.4152, 0.6446], ["O", 0.2823, 0.1809, 0.5583], ["O", 0.9735, 0.3628, 0.9716], ["O", 0.0569, 0.7149, 0.8478], ["O", 0.843, 0.1612, 0.5589], ["Al", 0.4674, 0.3686, 0.667], ["O", 0.677, 0.0443, 0.6206], ["O", 0.4491, 0.365, 0.7964], ["Al", 0.6093, 0.3826, 0.796], ["Al", 0.4932, 0.6694, 0.6579], ["Al", 0.6928, 0.1433, 0.5773], ["O", 0.5016, 0.9332, 0.9148], ["O", 0.0931, 0.6873, 0.6311], ["Al", 0.6699, 0.2933, 0.7092], ["Al", 0.5392, 0.5624, 0.7385], ["O", 0.7413, 0.9718, 0.944], ["O", 0.7895, 0.095, 0.7892], ["Zr", 0.338, 0.9178, 0.9007], ["O", 0.2538, 0.2588, 0.4805], ["Al", 0.0705, 0.9193, 0.5275], ["Al", 0.3546, 0.4069, 0.7506], ["O", 0.8233, 0.2947, 0.6871], ["Zr", 0.3695, 0.9201, 0.6634], ["N", 0.2379, 0.0069, 0.9445], ["Al", 0.9314, 0.1935, 0.8984], ["O", 0.5637, 0.6005, 0.8773], ["Al", 0.32, 0.7687, 0.5307], ["O", 0.6703, 0.9545, 0.8517], ["O", 0.6353, 0.2855, 0.5731], ["N", 0.0484, 0.9269, 0.7069], ["Al", 0.6236, 0.5522, 0.926], ["O", 0.9639, 0.0707, 0.9351], ["O", 0.8077, 0.4115, 0.531], ["Al", 0.8122, 0.2459, 0.8081], ["Al", 0.0254, 0.8698, 0.8476], ["N", 0.593, 0.6815, 0.7039], ["Zr", 0.9859, 0.0721, 0.7554], ["O", 0.7605, 0.5652, 0.5837], ["Al", 0.7632, 0.6852, 0.688], ["O", 0.8026, 0.8121, 0.6499], ["Al", 0.8231, 0.8095, 0.5267], ["Al", 0.6724, 0.8779, 0.6271], ["Al", 0.4094, 0.3842, 0.9273], ["O", 0.0768, 0.0689, 0.5439], ["O", 0.5873, 0.7376, 0.6202], ["O", 0.8309, 0.5512, 0.6928], ["O", 0.691, 0.8175, 0.5599], ["O", 0.0532, 0.4125, 0.722], ["O", 0.126, 0.1018, 0.4459], ["O", 0.0837, 0.2272, 0.8973], ["O", 0.7191, 0.838, 0.4831], ["N", 0.1513, 0.6513, 0.9758], ["O", 0.9539, 0.944, 0.8051], ["Al", 0.1203, 0.1189, 0.9331], ["O", 0.1915, 0.848, 0.552], ["Al", 0.8986, 0.1544, 0.6756], ["O", 0.6157, 0.5422, 0.7883], ["O", 0.9633, 0.4997, 0.8885], ["O", 0.887, 0.3778, 0.4483], ["O", 0.6306, 0.0505, 0.5376], ["O", 0.4174, 0.4669, 0.4646], ["O", 0.3268, 0.7285, 0.8932], ["Al", 0.8225, 0.9986, 0.835], ["O", 0.4313, 0.0802, 0.6366], ["O", 0.0437, 0.1784, 0.7022], ["O", 0.3458, 0.3688, 0.8796], ["Al", 0.3832, 0.3421, 0.4966], ["N", 0.6017, 0.932, 0.7658], ["O", 0.3194, 0.909, 0.7195], ["O", 0.3604, 0.7492, 0.6445], ["N", 0.0404, 0.529, 0.5616], ["O", 0.3901, 0.3193, 0.62], ["O", 0.4724, 0.519, 0.6459], ["O", 0.169, 0.9329, 0.8597], ["O", 0.549, 0.5349, 0.5609], ["Zr", 0.1701, 0.546, 0.5212], ["O", 0.3667, 0.8855, 0.4439], ["Al", 0.2477, 0.9382, 0.8121], ["O", 0.3845, 0.5583, 0.7445], ["O", 0.8562, 0.1462, 0.855], ["Al", 0.8979, 0.4304, 0.9296], ["Al", 0.6237, 0.8353, 0.7232], ["Al", 0.8853, 0.5474, 0.5467], ["Al", 0.5761, 0.1073, 0.6613], ["Al", 0.6767, 0.4308, 0.5636], ["O", 0.4117, 0.2805, 0.9675], ["O", 0.1697, 0.0192, 0.7739], ["Al", 0.8761, 0.2724, 0.5187], ["O", 0.9617, 0.8162, 0.9594], ["O", 0.8037, 0.6438, 0.8381], ["O", 0.0192, 0.9124, 0.4754], ["O", 0.6974, 0.3366, 0.84], ["O", 0.3036, 0.4207, 0.5362], ["Al", 0.6298, 0.0123, 0.9025], ["O", 0.572, 0.4024, 0.9202], ["Al", 0.1663, 0.6515, 0.8122], ["O", 0.6105, 0.1402, 0.7153], ["O", 0.0772, 0.5271, 0.4665], ["O", 0.7727, 0.519, 0.9468], ["O", 0.7573, 0.2061, 0.481], ["Al", 0.1011, 0.0301, 0.6584], ["O", 0.7151, 0.3074, 0.7646], ["O", 0.3934, 0.9464, 0.8343], ["O", 0.7899, 0.8023, 0.7246], ["O", 0.2012, 0.1646, 0.6451], ["O", 0.5086, 0.258, 0.4912], ["Al", 0.7001, 0.0501, 0.747], ["O", 0.9246, 0.9063, 0.5522], ["O", 0.5567, 0.4122, 0.7172], ["Al", 0.3274, 0.179, 0.6092], ["O", 0.8701, 0.6695, 0.5142], ["Al", 0.3242, 0.4106, 0.8298], ["O", 0.5912, 0.2698, 0.6583], ["Al", 0.0804, 0.538, 0.6167], ["Al", 0.9489, 0.5922, 0.8465], ["Al", 0.5936, 0.903, 0.5169], ["O", 0.5282, 0.7478, 0.8243], ["Al", 0.2905, 0.669, 0.9434], ["O", 0.3294, 0.3402, 0.7016], ["Al", 0.6376, 0.6657, 0.5754], ["N", 0.2849, 0.6456, 0.5685], ["O", 0.8976, 0.9045, 0.878], ["Al", 0.1755, 0.8877, 0.7391], ["N", 0.8372, 0.0434, 0.7132], ["O", 0.554, 0.0124, 0.4685], ["Al", 0.2085, 0.765, 0.6077], ["N", 0.5972, 0.6338, 0.9756], ["O", 0.3318, 0.5142, 0.9523], ["O", 0.2262, 0.3764, 0.7862], ["O", 0.6103, 0.6196, 0.4527]]}, "definitions": "The barrier for holes is the channel's valence edge less the insulator's, and that for electrons is the insulator's conduction edge less the channel's. By our own rule, the glass's valence edge passes over one filled level for every 20 anions, which in oxides usually puts it 0.2 to 0.7 eV under the highest, and with nitrogen can put it further. Its conduction edge passes over up to as many empty levels that are spread over fewer than ten atoms.", "run_times": ["r²SCAN and HSE06 on the channel's crystal in our DFT code (8 atoms): 40 s on 16 vCPUs (AMD EPYC).", "melt, quench and vibrations of the glass with PET-MAD, 6 runs (124 atoms): 1,903 to 2,320 s each on 4 vCPUs (AMD EPYC).", "r²SCAN relaxation of the glass in our DFT code, 6 runs (124 atoms): 121 to 415 s each on 16 vCPUs (AMD EPYC, Intel Xeon).", "levels of the glass in our DFT code, once with HSE06 and twice with dielectric-dependent PBE0, 6 runs (124 atoms): 159 to 319 s each on 16 vCPUs (AMD EPYC, Intel Xeon).", "melt and quench of the insulator on the channel with PET-MAD, 10 runs (247 atoms): 675 to 2,429 s each on 16 vCPUs (AMD EPYC, Intel Xeon).", "r²SCAN relaxation of the stack in our DFT code, 10 runs (247 atoms): 156 to 357 s each on 16 vCPUs (AMD EPYC, Intel Xeon)."]}